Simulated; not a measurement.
{"formula": "AgSe4", "space_group": "P2_1/c", "property": "Bader charges", "method": {"name": "r²SCAN+rVV10, with Bader's analysis of the density", "program": "our DFT code", "known_error": "In our tests on over 100 crystals, our DFT code's and VASP's mean charges of an element differed by 0.01 e in the median, and by about 0.3 e at most, in perchlorates, where our DFT code's match a calculation with all the electrons."}, "notes": ["A Bader charge is not an oxidation state: in a salt it's usually smaller, and in an alloy it also counts how the atoms share the space.", "Our own script averages the atoms' charges, and gives any maximum of the density on a bond between two like atoms of a non-metal or metalloid to those atoms.", "Electrons between the atoms, as in an electride, count as an atom's unless the density has a maximum there."], "structure": {"cell": {"a": 5.466, "b": 6.273, "c": 7.883, "beta": 113.75}, "sites": [["Ag", "2a", 0, 0, 0], ["Se", "4e", 0.2798, 0.1455, 0.5972], ["Se", "4e", 0.2838, 0.7069, 0.8123]], "relaxed_in": "r²SCAN+rVV10", "starting_structure": "a calculated one from the Alexandria database"}, "values": {"mean_charges_e": {"Ag": 0.39, "Se": -0.1}, "mean_basin_volumes_Å3": {"Ag": 19.9, "Se": 25.9}}, "ground_state": {"method": "r²SCAN+rVV10", "program": "our DFT code", "energy_above_hull_meV_per_atom": 93, "magnetic_order": "none"}, "run_times": {"this_property": ["Our DFT code, r²SCAN+rVV10 single point with Bader charges (10 atoms, 350 k-points): 22 s on 16 vCPUs (Intel Xeon)."]}}